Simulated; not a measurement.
{"formula": "TiTaMnCo", "space_group": "P4mm", "property": "relaxed structure and formation energy", "method": {"name": "r²SCAN", "program": "dft", "known_error": "On magnetic metals in our tests, it missed measured formation enthalpies by 0.08 eV per atom and volumes by 2% on average. Its competing phases and elements may have used any of our builds. Put on one zero, their energies agreed within 0.13 meV per atom in nine of ten, but about one magnetic run in fifty ended in another state."}, "notes": ["A learned potential took the relaxation's first steps, and DFT finished it. No distortion of lower symmetry was looked for, except any that an order of spins or orbitals brings, so the crystal may be unstable against one.", "The values with spin–orbit coupling rest on a further run, with no atom moved and the spins started along c. All the others leave it out.", "The hull is built from a list of measured and predicted phases of these elements, in the same method. Most of those were relaxed by a learned potential and then loosely by DFT, which in a few left the potential's cell as it was.", "In our tests the cohesive energies of 22 transition metals missed by 0.4 eV per atom on average, and a compound carries its elements' errors in proportion.", "The states at the Fermi level are averaged over about 0.1 eV.", "Our list of phases has no other structure of this formula, so none was compared.", "r²SCAN puts the magnetic metals Cr, Fe and Co too low in energy beside many of their compounds, so one that has been made can seem unstable, most of all where that element is among its competing phases. In our tests, the formation energies of CoSb, Co₂P, Zr₂Co, HfCo₂, FeGe, FeSi and Cr₃Si lay about 0.1 to 0.2 eV per atom above measured ones, but those of Pt's alloys with Cr or Fe (CrPt₃, FePt, FePt₃ and Fe₃Pt) lay about as far below.", "r²SCAN can give a metal moments that are too large, or that the real one lacks, and can choose the wrong order."], "values": {"formation_energy_eV_per_atom": -0.225, "energy_above_hull_meV_per_atom": 45, "cohesive_energy_eV_per_atom": 5.37, "band_gap_eV": 0.0, "states_at_fermi_level_per_eV_per_atom": 0.6, "unenhanced_sommerfeld_coefficient_mJ_per_K2_per_mol_of_atoms": 1.42, "density_g_per_cm3": 10.38, "volume_Å3_per_atom": 13.71, "magnetic_order": "ferromagnetic", "kind_of_order_is_decided_in_this_method": true, "net_moment_μB_per_formula_unit": 0.98, "formation_energy_with_spin_orbit_eV_per_atom": -0.231, "band_gap_with_spin_orbit_eV": 0.0, "states_at_fermi_level_with_spin_orbit_per_eV_per_atom": 0.59, "dimensions_of_bonding": 3, "is_polar": true, "nearest_neighbours_Å": {"Ti–Mn": 2.59, "Ta–Mn": 2.6, "Ti–Co": 2.61}, "neighbours": {"Ti": "4 Mn at 2.59 Å, 4 Co at 2.61 Å, 2 Ta at 2.94 and 3.05 Å and 4 Ti at 3.03 Å", "Ta": "4 Mn at 2.60 Å, 4 Co at 2.64 Å, 2 Ti at 2.94 and 3.05 Å and 4 Ta at 3.03 Å", "Mn": "4 Ti at 2.59 Å, 4 Ta at 2.60 Å, 2 Co at 2.96 and 3.02 Å and 4 Mn at 3.03 Å", "Co": "4 Ti at 2.61 Å, 4 Ta at 2.64 Å, 2 Mn at 2.96 and 3.02 Å and 4 Co at 3.03 Å"}, "lowest_mixture_of_other_formulas": [{"formula": "TiCo", "space_group": "Pm-3m", "share_of_atoms": 0.5, "formation_energy_eV_per_atom": -0.408, "structure_is_from": "the Materials Project"}, {"formula": "TaMn", "space_group": "Pm-3m", "share_of_atoms": 0.5, "formation_energy_eV_per_atom": -0.131, "structure_is_by_analogy": true}], "energy_above_that_mixture_meV_per_atom": 45}, "structure": {"cell": {"a": 3.027, "c": 5.986}, "sites": [["Ti", "1a", 0, 0, 0], ["Ta", "1a", 0, 0, 0.4903], ["Mn", "1b", 0.5, 0.5, 0.2445], ["Co", "1b", 0.5, 0.5, 0.7495]], "relaxed_in": "r²SCAN", "before_relaxation": {"source": "a calculated one from the Alexandria database", "space_group": "P4mm", "cell": {"a": 3.038, "c": 5.952}, "sites": [["Ti", "1a", 0, 0, 0], ["Ta", "1a", 0, 0, 0.4948], ["Mn", "1b", 0.5, 0.5, 0.2438], ["Co", "1b", 0.5, 0.5, 0.7514]]}}, "notes_on_the_results": {"notes": ["The formation energy is relative to ω-Ti (lower in r²SCAN than its usual form), bcc Ta, antiferromagnetic δ-Mn (lower in r²SCAN than its usual form) and ferromagnetic fcc Co (lower in r²SCAN than its usual form)."]}, "run_times": {"relaxation_and_ground_state": ["The learned potential PET-OMat, first guess at the structure, which DFT may not use (4 atoms): 6 s on 4 vCPUs (AMD EPYC).", "r²SCAN single point, 22 runs: from 9 s (4 atoms, 810 k-points, light settings) to 50 s (8 atoms, 400 k-points, spin-polarised, light settings) on 4 vCPUs (AMD EPYC), summing to 8.8 min.", "r²SCAN single point, 3 runs (spin-polarised): from 16 s (8 atoms, 2,048 k-points) to 82 s (16 atoms, 1,024 k-points) on 16 vCPUs (AMD EPYC), summing to 2.1 min.", "r²SCAN relaxation, 3 runs (4 atoms, spin-polarised): from 26 s (648 k-points, 6 steps) to 30 s (576 k-points, 9 steps) on 4 vCPUs (AMD EPYC), summing to 82 s.", "r²SCAN relaxation, 6 runs (spin-polarised): from 23 s (4 atoms, 4,096 k-points, 4 steps) to 40 s (16 atoms, 180 k-points, 6 steps) on 16 vCPUs (AMD EPYC), summing to 3.0 min.", "r²SCAN single point, 3 runs (4 atoms, spin-polarised, light settings): from 27 s (800 k-points) to 40 s (810 k-points) on 4 vCPUs (AMD EPYC), summing to 1.7 min.", "r²SCAN single point with band energies (4 atoms, 3,872 k-points, bands at 337 k-points, spin-polarised): 18 s on 16 vCPUs (AMD EPYC).", "r²SCAN single point with density of states (4 atoms, 2,744 k-points, spin-polarised): 37 s on 4 vCPUs (AMD EPYC).", "r²SCAN+SOC single point with density of states (4 atoms, 2,744 k-points): 28 s on 16 vCPUs (AMD EPYC).", "Together these used 2.4 vCPU-hours."]}}